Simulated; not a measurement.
{"formula": "Nb2MoSe2S4", "space_group": "Cm", "property": "Bader charges", "method": {"name": "r²SCAN+rVV10, with Bader's analysis of the density", "program": "our DFT code", "known_error": "In our tests on over 100 crystals, our DFT code's and VASP's mean charges of an element differed by 0.01 e in the median, and by about 0.3 e at most, in perchlorates, where our DFT code's match a calculation with all the electrons."}, "notes": ["A Bader charge is not an oxidation state: in a salt it's usually smaller, and in an alloy it also counts how the atoms share the space.", "Our own script averages the atoms' charges, and gives any maximum of the density on a bond between two like atoms of a non-metal or metalloid to those atoms.", "Electrons between the atoms, as in an electride, count as an atom's unless the density has a maximum there."], "caution": "The crystal's structure or ground state is in some doubt; see the notes after the results.", "structure": {"cell": {"a": 5.771, "b": 3.328, "c": 18.847, "beta": 95.9}, "sites": [["Nb", "2a", 0, 0, 0], ["Nb", "2a", 0.4358, 0, 0.3295], ["Mo", "2a", 0.2168, 0, 0.6629], ["Se", "2a", 0.8541, 0, 0.5751], ["Se", "2a", 0.9131, 0, 0.7507], ["S", "2a", 0.0761, 0, 0.2462], ["S", "2a", 0.1318, 0, 0.4129], ["S", "2a", 0.304, 0, 0.9165], ["S", "2a", 0.3597, 0, 0.0832]], "relaxed_in": "r²SCAN+rVV10", "starting_structure": "a calculated one from the Alexandria database"}, "values": {"mean_charges_e": {"Nb": 1.73, "Mo": 1.07, "Se": -0.51, "S": -0.88}, "mean_basin_volumes_Å3": {"Nb": 12.6, "Mo": 13.9, "Se": 23.9, "S": 23.3}}, "ground_state": {"method": "r²SCAN+rVV10", "program": "our DFT code", "energy_above_hull_meV_per_atom": 12, "magnetic_order": "antiferromagnetic"}, "notes_on_the_results": {"notes": ["The remaining notes are on the crystal's structure and ground state.", "The crystal's structure is within 0.1 Å of space group R3m.", "The crystal's relaxation began in space group P3m1 with 9 atoms in the primitive cell, and didn't keep that symmetry.", "DFT often gives a metal weak moments that the real one lacks, so this one's may not be real."]}, "run_times": {"this_property": ["Our DFT code, r²SCAN+rVV10 single point with Bader charges (36 atoms, 160 k-points, spin-polarised): 9.9 min on 16 vCPUs (AMD EPYC)."]}}